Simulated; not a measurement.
{"formula": "VCoNiZn", "space_group": "P4mm", "property": "optical response and colour of a metal", "method": {"name": "r²SCAN", "program": "dft", "known_error": "In our tests on 21 metals, its reflectance near 633 nm missed the measured one by 4 percentage points in the median, but by 19 to 28 in copper, TiN and AuAl₂, and in an earlier test by 38 in VN."}, "notes": ["The spectrum is that of independent particles, without local fields or spin–orbit coupling. The free electrons' damping isn't calculated, but taken as 0.1 eV. The transitions between bands are smeared by 0.1 eV, and their lifetimes, which would smooth peaks and dips, are left out.", "A reflectance is a flat surface's at normal incidence, and the colour is that of its mirror reflection in daylight. They and ε are means over polarisations. The film is free-standing and has that mean ε, and the sunlight is AM1.5G. The sphere is far smaller than the wavelength, and a value for a range is a mean over photon energy. The dip is the lowest clear local minimum from 390 to 750 nm, and its place is only rough.", "These are the figures of the magnetic order that is given, and can change much with that order. The plasma energy and colour can be far off if the moments are false.", "The lowest plasmon is taken as the first energy at which ε₁ rises through zero with an ε₂ under 2, or under 5 if that zero is sharp. The strongest peak of energy loss can lie far higher. Over 8 eV ε₁ often grazes zero, so the plasmon can be many eV wide, and another zero could have counted. Its energy hasn't been tested against measurement.", "The remaining notes are on the crystal's structure and ground state.", "r²SCAN puts the magnetic metals Cr, Fe and Co too low in energy beside many of their compounds, so one that has been made can seem unstable, most of all where that element is among its competing phases.", "r²SCAN can give a metal moments that are too large, or that the real one lacks, and can choose the wrong order."], "caution": "The crystal's structure or ground state is in some doubt; see the notes after the results.", "values": {"unscreened_plasma_energy_of_free_electrons_eV": 3.83, "least_unscreened_plasma_energy_over_polarisations_eV": 3.52, "polarisation_of_plasmon_and_onset": "across c", "lowest_plasmon_eV": 14.81, "interband_onset_eV": null, "reflectance_percent": {"450 nm": 54, "550 nm": 53, "633 nm": 54, "650 nm": 55}, "permittivity_at_633_nm": {"ε1": 5.9, "ε2": 25}, "dip_in_reflectance": {"wavelength_nm": 560, "reflectance_percent": 53}, "interband_ε2": {"0.5 eV": 33, "0.75 eV": 34, "1 eV": 25, "1.25 eV": 23, "1.5 eV": 24, "2 eV": 24, "3 eV": 26, "5 eV": 8.3}, "colour_CIELAB": {"L*": 78, "a*": 1, "b*": -1, "C*": 1}, "sunlight_absorbed_by_an_opaque_piece_percent": 44, "daylight_through_a_10_nm_film_percent": 18, "width_of_hyperbolic_range_eV": 0.0, "absorption_of_a_small_sphere_in_water_um2_per_um3": {"400 to 700 nm": 9.3, "700 to 1350 nm": 4.1}, "mean_interband_ε2_from_800_to_2500_nm": 27}, "structure": {"cell": {"a": 2.883, "c": 5.701}, "sites": [["V", "1a", 0, 0, 0], ["Co", "1b", 0.5, 0.5, 0.2346], ["Ni", "1b", 0.5, 0.5, 0.7523], ["Zn", "1a", 0, 0, 0.4955]], "relaxed_in": "r²SCAN", "starting_structure": "a calculated one from the Alexandria database"}, "ground_state": {"method": "r²SCAN", "program": "dft", "energy_above_hull_meV_per_atom": 54, "magnetic_order": "ferromagnetic"}, "notes_on_the_results": {"notes": ["The free electrons' plasma energy is 3.83 eV (4.0 across c and 3.5 along c). The plasmon is given for light polarised across c, where the crystal conducts best. That polarisation's ε₁ first rises through zero at 0.96 eV, but with an ε₂ of 25 that is too damped to count as a plasmon. The lowest zero that is sharp, or has little loss, is the plasmon at 14.81 eV.", "Up to 8 eV, the mean ε₂ of the transitions between bands has local peaks of 31 at 1.7 eV and 7.1 at 6.4 eV. For light polarised across c, the ε₂ of the transitions between bands is already over 1 at 0.3 eV, the lowest energy that is looked at, so no onset is given. A clear window, in which it stays under 1 just above the plasmon, is looked for only where the plasmon lies under 5 eV.", "The absorption of a small sphere of it in water has no strong, clear peak between 0.5 and 5 eV, but rises to 64 μm² per μm³ by 5 eV. The sphere's plasmon needs ε₁ near −3.5 and a small ε₂.", "From 0.64 eV to 0.96 eV, ε₁ is negative for one polarisation and positive for another, and that is the widest of several such stretches. But to count as hyperbolic it has to be larger in size than ε₂ in both, and no such range is 0.05 eV wide. Within that stretch it comes nearest at 0.80 eV, where ε is −4.8 + 35i across c and 6.1 + 34i along c.", "The remaining notes are on the crystal's structure and ground state.", "The crystal's relaxation moved far from the starting structure."]}, "run_times": {"this_property": ["r²SCAN single point with independent-particle optics (4 atoms, 4,410 k-points, 2,205-point k-mesh for the optics, 65 bands, k·p interpolation between the k-points, spin-polarised): 2.5 min on 4 vCPUs (AMD EPYC)."]}}